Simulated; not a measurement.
{"material": "amorphous Sn₅₉In₂₇Ga₁₄ oxide", "nominal_atomic_percent": {"Ga": 5.01, "In": 9.66, "O": 64.22, "Sn": 21.11}, "how_its_cells_were_made": "The learned potential PET-MAD-S 1.6 cooled 6 melts of about 100 atoms (starting temperature 3400 to 3700 K) at 75 to 81 K/ps, with its pressure corrected to DFT's, to 45% of their starting temperature, and then to 300 K in a few ps. VASP, in r²SCAN+rVV10 without spin, then relaxed each glass's atoms and volume at 0 K. Springs kept the hot anions from pairing. So fast a quench leaves more disorder than a real glass has, and the composition may really crystallise or unmix.", "cells": 6, "density": {"method": "The volume that VASP's r²SCAN+rVV10 gave after the learned potential's quench.", "known_error": "It was 4% from the measured density (root mean square) in 45 oxide glasses and dense films.", "g_per_cm3": 6.58}, "thermal_conductivity": {"method": "Calculated by the harmonic theory of Allen and Feldman, in r²SCAN+rVV10 without spin, by our plane-wave PAW DFT code. That relaxed each cell's atoms again at its volume, to 0.003 eV/Å, and found its force constants by perturbation theory, at 500 eV and Γ. They were interpolated to 4×4×4 wavevectors, with the long-ranged forces of the Born charges. A mode's diffusivity sums its couplings to the others by the heat flux, and we gave that sum's delta function a Gaussian's standard deviation of 1 to 1.1 meV, which is four spacings of the lower half of the modes. The modes have Bose–Einstein statistics, and the structure is frozen at every temperature. Anharmonicity, the long free paths of sound waves, any electrons' heat and a film's interfaces are left out.", "known_error": "It usually reads low, and it failed its check on films. For about 55 bulk oxide glasses at room temperature, it gave a median 0.8 of the measured value, and 0.65 to 1.1 for eight in ten. About a quarter of those were measured as diffusivities, which we multiplied by our own heat capacities. For 19 oxide and nitride films the median was 0.8 too, but that range was 0.5 to 1.6, and it predicted the changes between one laboratory's films no better than assuming none. In–Zn and In–Ga–Zn oxides read 0.45 to 0.75, and no oxide of Hf or Zr could be checked. Other temperatures are nearly unchecked, and the cold values can be much lower still, as Si₃N₄'s was at 100 K.", "numerical_tests": "In tests on three to fourteen oxide cells each, other k-points, a higher cutoff or HSE06 moved the value at 300 K by under 2%. Twice the atoms moved Al₂O₃'s by 2%, and SiO₂'s by −1 ± 8%. VASP's force constants, with our own sum, agreed within 3% in two cells.", "at_300_k_w_per_m_k": 0.809, "its_standard_error_over_the_cells": 0.01, "by_cell_at_300_k_w_per_m_k": {"1": 0.815, "2": 0.824, "3": 0.825, "4": 0.785, "5": 0.834, "6": 0.768}, "thermal_diffusivity_at_300_k_mm2_per_s": 0.324, "by_temperature_w_per_m_k": {"100 K": 0.438, "150 K": 0.584, "200 K": 0.686, "250 K": 0.758, "300 K": 0.809, "400 K": 0.871, "500 K": 0.905, "600 K": 0.925}}, "minimum_thermal_conductivity": {"method": "Cahill and Pohl's formula, for comparison, with the speeds of sound from Voigt's averages of VASP's r²SCAN+rVV10 elastic constants. For those a learned potential proposed how the ions follow a strain.", "known_error": "For about 75 oxides and nitrides, the value at 300 K was a median 1.0 times the measured one, and 0.7 to 1.6 for eight in ten. Such cells' Young's moduli average about a fifth under the measured ones, so the speeds are probably a tenth low.", "longitudinal_and_transverse_speeds_km_per_s": [5.21, 2.63], "at_300_k_w_per_m_k": 0.95, "at_high_temperature_w_per_m_k": 1.1}, "thermodynamics": {"method": "Our harmonic sums over the same r²SCAN+rVV10 modes of our DFT code, at constant volume.", "known_error": "They weren't checked against measurements. They leave out anharmonicity, expansion, the glass transition and the configurational entropy.", "heat_capacity_j_per_g_k": {"100 K": 0.16, "150 K": 0.239, "200 K": 0.3, "250 K": 0.346, "300 K": 0.38, "400 K": 0.423, "500 K": 0.447, "600 K": 0.462}, "vibrational_entropy_at_300_k_j_per_k_and_mole_of_atoms": 20.2, "zero_point_energy_mev_per_atom": 67.2}, "vibrations": {"method": "Our sums over the same harmonic r²SCAN+rVV10 modes and Allen–Feldman diffusivities of our DFT code, with the cells pooled. A participation ratio is 1 where all atoms share a mode's energy equally.", "known_error": "They weren't checked against measurements. In four cells of various glasses, VASP's wavenumbers agreed within about 5 cm⁻¹ (root mean square). So small a cell describes the lowest band poorly, and overstates a localised mode's participation ratio.", "columns": ["per cent of the modes", "their mean diffusivity in mm²/s", "per cent of the conductivity at 300 K", "their mean participation ratio at Γ", "per cent of the infrared intensity at Γ, by the Born charges of every cell"], "by_wavenumber_per_cm": {"0 to 50": [1.6, 0.881, 5.6, 0.12, 0.2], "50 to 100": [7.5, 0.52, 15.7, 0.26, 1.1], "100 to 150": [10.4, 0.443, 18.2, 0.31, 2.1], "150 to 200": [9.4, 0.386, 13.9, 0.38, 3.5], "200 to 250": [9.5, 0.312, 10.9, 0.39, 7.0], "250 to 300": [8.4, 0.246, 7.3, 0.38, 8.8], "300 to 350": [6.1, 0.211, 4.3, 0.31, 8.3], "350 to 400": [5.4, 0.198, 3.4, 0.26, 9.2], "400 to 450": [6.1, 0.235, 4.2, 0.25, 12.1], "450 to 500": [6.3, 0.258, 4.4, 0.27, 12.4], "500 to 550": [6.1, 0.251, 3.8, 0.27, 12.0], "550 to 600": [5.9, 0.245, 3.2, 0.26, 8.4], "600 to 650": [5.3, 0.23, 2.5, 0.22, 5.9], "650 to 700": [5.3, 0.182, 1.8, 0.18, 4.4], "700 to 750": [4.0, 0.12, 0.8, 0.11, 2.6], "750 to 800": [2.0, 0.048, 0.1, 0.05, 1.3], "800 to 850": [0.6, 0.007, 0.0, 0.02, 0.5], "850 to 900": [0.1, 0.015, 0.0, 0.01, 0.1]}}, "dielectric_response": {"method": "Perturbation theory in r²SCAN+rVV10 by our DFT code, on a shifted 2×2×2 mesh, with the ions' part from the harmonic modes at Γ. One soft mode can dominate that part in a cell, so these are medians over every cell.", "known_error": "These weren't themselves checked against measurements. In 356 oxide cells both constants were a median 2% above those of a method in VASP, whose static constant erred by about 25% against measured oxides. That one was 1.6 to 1.8 times too high for five of nine films with much La or Zr, and only 0.4 to 0.6 of the four highest measured constants, those of Nb₂O₅, SrTa₂O₆, LaLuO₃ and a bismuth borate.", "electronic_dielectric_constant": 4.31, "static_dielectric_constant": 15.9, "mean_born_charges_e": {"Ga": 3.06, "In": 3.37, "O": -2.1, "Sn": 4.09}}, "run_times": ["r²SCAN+rVV10 relaxation, perturbation theory with a field and Allen–Feldman sums in our DFT code, 6 runs (98 to 103 atoms): 562 to 700 s each on 16 vCPUs (AMD EPYC)."]}